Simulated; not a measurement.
{"series": "N vacancy at the dislocations of GaN", "what_changes": "the dislocation", "about": "These values are gathered from the members' own records, and the series may have further members that aren't given here. A pair of members is compared in the methods that have both. The methods disagree on it if two put it in opposite orders, each by more than any stated margin, and it's otherwise too close to tell if one is within that margin. Signs are counted likewise. A percentage is null where the mean size is within the margin. Agreement between methods doesn't show that they're right.", "quantities": [{"quantity": "the binding energy at the best place found, with the Fermi level at mid-gap unless a note says otherwise, in eV (positive for attraction)", "methods_and_checks": ["Plane-wave PAW DFT, on periodic arrays of dislocations 1 to 4 nm apart. r²SCAN relaxed the structures, and the other methods are single points. This kind of calculation missed its small check against measurements. In Si, r²SCAN binds neutral O 44% and neutral B 90% more strongly than measured, and neutral Au 53% more weakly, though measurements average over sites. A weaker check of sites, mostly against images of nitride alloys, passed with 9 of 10: in eight cases in GaN, AlN and diamond (four from one experiment) r²SCAN puts the solute on the observed side of the core, as its size alone would, and in GaN it picks the dislocation that gathers more Al, but not the one that gathers more Mg. Binding energies in other hosts, and the charge levels, are unchecked."], "members": [{"member": "perfect basal screw dislocation (shuffle set)", "note": "Its charge is +1 at the core and +1 in the perfect crystal. Its record lists doubts.", "r²SCAN": 1.81, "HSE06": 1.8, "dielectric-dependent r²SCAN hybrid": 2.08}, {"member": "threading edge (a-type) dislocation (5/7 ring)", "note": "Its charge is +1 at the core and +1 in the perfect crystal. Its Fermi level is 51% of the way up the gap.", "r²SCAN": 2.68, "HSE06": 2.58, "dielectric-dependent r²SCAN hybrid": 2.75}, {"member": "threading edge (a-type) dislocation (8 ring)", "note": "Its charge is +1 at the core and +1 in the perfect crystal. Its record lists doubts.", "r²SCAN": 2.93, "HSE06": 3.08, "dielectric-dependent r²SCAN hybrid": 3.51}, {"member": "threading screw (c-type) dislocation", "note": "Its charge is +1 at the core and +1 in the perfect crystal.", "r²SCAN": 3.02, "HSE06": 2.91, "dielectric-dependent r²SCAN hybrid": 3.22}, {"member": "threading mixed (a+c) dislocation", "note": "Its charge is +1 at the core and +1 in the perfect crystal. Its record lists doubts.", "r²SCAN": 2.8, "HSE06": 2.78, "dielectric-dependent r²SCAN hybrid": 2.89}], "agreement": {"margin": 0.03, "all methods": {"on_each_member's_sign": {"agree": 5, "disagree": 0}, "on_each_pair's_order": {"agree": 9, "disagree": 1}}, "HSE06 against r²SCAN": {"on_each_member's_sign": {"agree": 5, "disagree": 0}, "on_each_pair's_order": {"agree": 9, "disagree": 1}, "mean_difference": -0.018, "mean_absolute_difference_as_percent_of_the_mean_size": 2.9, "mean_absolute_difference_in_changes_between_members_as_percent_of_their_mean_size": 22.8}, "dielectric-dependent r²SCAN hybrid against r²SCAN": {"on_each_member's_sign": {"agree": 5, "disagree": 0}, "on_each_pair's_order": {"agree": 9, "disagree": 1}, "mean_difference": 0.242, "mean_absolute_difference_as_percent_of_the_mean_size": 9.1, "mean_absolute_difference_in_changes_between_members_as_percent_of_their_mean_size": 44.9}}}]}